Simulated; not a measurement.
{"formula": "Ba8IrIn2", "space_group": "C2/m", "property": "Mössbauer parameters", "of": {"nucleus": "193Ir"}, "method": {"name": "r²SCAN", "program": "dft", "known_error": "These runs use the DFT code's usual PAW data, as the ground state did."}, "notes": ["The hyperfine field rests on the calculated magnetic order, leaves out its orbital and dipolar parts, which can be as large, and isn't given as a value. It has hardly been tested at this nucleus, and may be several times off.", "Spin–orbit coupling is left out, which can move the gradients at and beside Ir and In. In our tests it moved some heavy elements' by next to nothing, and Bi's in Bi₂Se₃ by over half.", "The gradients are those of the magnetic state, whose order, uneven filling of the orbitals or slight distortion can give a site a gradient or an asymmetry that the structure's symmetry forbids.", "The remaining notes are on the crystal's structure and ground state.", "r²SCAN can give a metal moments that are too large, or that the real one lacks, and can choose the wrong order."], "values": {"sites": {"Ir": {"isomer_shift_mm_per_s": 2.06, "quadrupole_splitting_mm_per_s": -2.95, "Vzz_1e21_V_per_m2": -18.7, "asymmetry": 0.36, "Vzz_axis": "along b", "contact_hyperfine_field_T": null}}}, "structure": {"cell": {"a": 20.596, "b": 6.104, "c": 7.945, "beta": 109.45}, "sites": [["Ba", "4i", 0.0949, 0, 0.3896], ["Ba", "4i", 0.1437, 0, 0.9383], ["Ba", "4i", 0.2857, 0, 0.7222], ["Ba", "4i", 0.4811, 0, 0.2094], ["Ir", "2a", 0, 0, 0], ["In", "4i", 0.3211, 0, 0.3045]], "relaxed_in": "r²SCAN", "starting_structure": "a calculated one from the Alexandria database"}, "ground_state": {"method": "r²SCAN", "program": "dft", "energy_above_hull_meV_per_atom": 62, "magnetic_order": "ferromagnetic", "kind_of_order_is_decided_in_this_method": false}, "notes_on_the_results": {"notes": ["The parameters are for atoms at rest. Velocities are for the γ ray of 73 keV. The splitting has the sign of eQVzz, for the ground level's tabulated quadrupole moment Q of +751 mb (Stone, IAEA, INDC(NDS)-0833, 2021).", "At Ir the calculation gives a contact hyperfine field of −28.1 T, counted as positive along the crystal's net spin moment.", "By Löwdin's projections in the DFT code, Ir's d orbitals hold 8.28 electrons, and dxy + dx²−y² − (dxz + dyz)/2 − dz² is −0.03, with z along the axis of Vzz. These counts move charge from anions to cations, so they compare only between sites with like neighbours, and to about 0.03 electron. A positive imbalance makes Vzz more positive, but uneven p orbitals, which aren't counted, often outweigh it.", "The isomer shift is against Ir metal, from the density at the nucleus by a straight line that is fitted to the measured shifts of 7 sites. So few sites make the known error itself unsure, and five of them are complex ions, which we calculated in salts of our own choice."]}, "run_times": {"this_property": ["r²SCAN single point with electric field gradients (11 atoms, 432 k-points, spin-polarised): 3.1 min on 16 vCPUs (Intel Xeon).", "r²SCAN single point with electric field gradients on a coarser k-mesh as a check (11 atoms, 200 k-points, spin-polarised): 2.6 min on 16 vCPUs (Intel Xeon).", "r²SCAN single point (11 atoms, 200 k-points, spin-polarised): 70 s on 16 vCPUs (Intel Xeon).", "Together these used 1.8 vCPU-hours."]}}